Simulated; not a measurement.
{"formula": "Ba2PdAg3Sn4", "space_group": "P-4m2", "property": "orbital make-up of the electronic states", "method": {"name": "r²SCAN, with Löwdin's projections of the states", "program": "our DFT code", "known_error": "In our tests on 61 crystals, our DFT code and VASP agreed within 0.05 eV on a centre and 1 point on a share nine times in ten, but another choice of orbitals often changes a share by 10 to 60% of itself, and typically moves a centre by 0.1 eV, or by 0.3 for an early metal's d and 0.7 for a metal's p."}, "notes": ["Our DFT code projects the states on free atoms' orbitals, made orthogonal by Löwdin's method, and our own script averages over energy, so counts and shares are approximate.", "A shell's centre is the mean energy of the middle 80% of its filled states, over all its element's atoms, and its marks are the means around their 10% and 90% points. Its count includes its share of the bonds, so a formally empty shell has one too.", "Energies are from the Fermi level, and states are counted down to −12 eV, or −17 for Ba 5p, Sn 5s and Sn 5p. A shell may have gaps between its marks, so its centre is a mean and needn't be a level. Weight in a distant band can pull a mark far out, and the centre too.", "Densities of states are of both spins, and are converged to about 5%, except beside narrow peaks and in dips. Those at the Fermi level are averaged over about 0.1 eV, so beside a steep edge they take in its tail.", "The rest of the states lies in shells that aren't named, such as most elements' outer s, or in no orbital, as between the atoms. Most metals' empty p shells aren't projected on, so their neighbours' counts and shares take in part of that weight.", "The empty d shell of Ba is projected on for the shares, and not for the counts.", "The d shell of Ba is wide enough to take in part of the neighbours' states, so its weight at the Fermi level can be too high.", "These states are calculated without spin–orbit coupling, which would split Ba 5p and Sn 5p."], "structure": {"cell": {"a": 4.823, "c": 11.322}, "sites": [["Ba", "2g", 0, 0.5, 0.243], ["Pd", "1a", 0, 0, 0], ["Ag", "1b", 0.5, 0.5, 0], ["Ag", "2g", 0, 0.5, 0.6376], ["Sn", "1c", 0.5, 0.5, 0.5], ["Sn", "1d", 0, 0, 0.5], ["Sn", "2g", 0, 0.5, 0.8851]], "relaxed_in": "r²SCAN", "starting_structure": "a calculated one from the Alexandria database"}, "values": {"filled_shells": {"Ba 5p": {"electrons_per_atom": 6.0, "centre_eV": -13.67, "lower_mark_eV": -13.8, "upper_mark_eV": -13.3}, "Pd 4d": {"electrons_per_atom": 9.4, "centre_eV": -2.9, "lower_mark_eV": -3.8, "upper_mark_eV": -1.7}, "Ag 4d": {"electrons_per_atom": 9.8, "centre_eV": -5.14, "lower_mark_eV": -5.7, "upper_mark_eV": -4.3}, "Sn 5s": {"electrons_per_atom": 1.6, "centre_eV": -7.23, "lower_mark_eV": -8.9, "upper_mark_eV": -2.5}, "Sn 5p": {"electrons_per_atom": 3.2, "centre_eV": -2.35, "lower_mark_eV": -5.9, "upper_mark_eV": -0.4}}, "states_at_the_fermi_level_per_eV_per_atom": 0.5, "mean_states_per_eV_per_atom_in_ranges_from_the_fermi_level": {"−1.5 to 0 eV": 0.53, "−0.3 to 0 eV": 0.52, "0 to 0.3 eV": 0.47, "0 to 1.5 eV": 0.37}, "shares_at_the_fermi_level_percent": {"Sn 5p": 51, "Ba 5d": 24, "Pd 4d": 7, "Sn 5s": 5, "Ag 4d": 5, "the rest": 8}, "states_at_the_fermi_level_per_eV_per_atom_of_its_element": {"Ba 5d": 0.59, "Pd 4d": 0.34, "Ag 4d": 0.078, "Sn 5s": 0.061, "Sn 5p": 0.64}}, "ground_state": {"method": "r²SCAN", "program": "our DFT code", "energy_above_hull_meV_per_atom": 38, "magnetic_order": "none"}, "notes_on_the_results": {"notes": ["Within 1.5 eV of the Fermi level the density of states, per eV and atom and averaged over about 0.1 eV, is highest (0.62) at −1.30 eV. Within 1.5 eV of the Fermi level it is lowest (0.23) at the upper end of that range."]}, "run_times": {"this_property": ["Our DFT code, r²SCAN single point with density of states, 2 runs (10 atoms, 256 k-points, 1,176-point k-mesh for the density of states): 45 to 48 s each on 16 vCPUs (AMD EPYC).", "Of these, the runs added for the analysis of the shells (methods run: r²SCAN) used 13 vCPU-minutes.", "Of these, the runs added for the analysis of the Fermi level (methods run: r²SCAN) used 12 vCPU-minutes.", "A calculation may also rest on runs that weren't added for it."]}}